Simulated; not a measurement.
{"formula": "NaTi2O2(AsO4)", "space_group": "C2/c", "property": "Bader charges", "method": {"name": "r²SCAN, with Bader's analysis of the density", "program": "our DFT code", "known_error": "In our tests on over 100 crystals, our DFT code's and VASP's mean charges of an element differed by 0.01 e in the median, and by about 0.3 e at most, in perchlorates, where our DFT code's match a calculation with all the electrons."}, "notes": ["Sites are numbered by element in the order of the structure's list, and are given only where an element's atoms differ by 0.05 e or more.", "A Bader charge is not an oxidation state: in a salt it's usually smaller, and in an alloy it also counts how the atoms share the space.", "Our own script averages the atoms' charges, and gives any maximum of the density on a bond between two like atoms of a non-metal or metalloid to those atoms.", "The remaining notes are on the crystal's structure and ground state.", "In a wide-gap oxide of Ti, V, Nb, Ta, Mo or W, the gap in r²SCAN is typically 0 to 15% below the measured edge of absorption, by our tests."], "structure": {"cell": {"a": 10.814, "b": 9.147, "c": 5.95, "beta": 108.23}, "sites": [["Na", "4e", 0, 0.1008, 0.25], ["Ti", "8f", 0.2191, 0.4027, 0.2238], ["As", "4e", 0, 0.7408, 0.25], ["O", "8f", 0.1002, 0.1273, 0.6674], ["O", "8f", 0.1283, 0.2473, 0.0968], ["O", "8f", 0.1802, 0.4605, 0.49]], "relaxed_in": "r²SCAN", "starting_structure": "a calculated one from the Alexandria database"}, "values": {"mean_charges_e": {"Na": 0.89, "Ti": 2.26, "As": 1.83, "O": -1.21}, "charges_of_unlike_sites_e": {"O1": -1.26, "O2": -1.17, "O3": -1.19}, "mean_basin_volumes_Å3": {"Na": 8.2, "Ti": 8.4, "As": 15.1, "O": 16.6}}, "ground_state": {"method": "r²SCAN", "program": "our DFT code", "energy_above_hull_meV_per_atom": 72, "magnetic_order": "none"}, "run_times": {"this_property": ["Our DFT code, r²SCAN single point with Bader charges (20 atoms, 144 k-points): 26 s on 16 vCPUs (Intel Xeon)."]}}